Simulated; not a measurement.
{"formula": "CaTiRuO6", "space_group": "P-3", "property": "band gap", "method": {"name": "HSE06, without phonons or spin–orbit coupling", "program": "dft", "known_error": "In our one test on a magnet of a 4d or 5d metal HSE06's gap was about 2 eV wider than the measured one, and in 44 magnetic insulators of 3d metals it missed by 0.7 eV on average."}, "notes": ["The least direct gap is taken within one spin.", "HSE06's band edges were sought on its k-mesh, at points where the ground state's bands lie at or near their edges, and where its own levels pointed to a narrower gap. So a place that symmetry doesn't fix is usually taken from those bands, and is only rough.", "Coordinates of k are in the reciprocal axes of the conventional cell.", "The remaining notes are on the crystal's structure and ground state.", "Without a U, r²SCAN can turn an insulating oxide or halide with moments into a metal.", "r²SCAN can give a metal moments that are too large, or that the real one lacks, and can choose the wrong order."], "caution": "Some of these results are doubtful; see the notes after them.", "structure": {"cell": {"a": 5.101, "c": 9.966}, "sites": [["Ca", "1a", 0, 0, 0], ["Ca", "1b", 0, 0, 0.5], ["Ti", "2d", "1/3", "2/3", 0.2363], ["Ru", "2d", "1/3", "2/3", 0.7396], ["O", "6g", 0.005, 0.3742, 0.6414], ["O", "6g", 0.0076, 0.6371, 0.8541]], "relaxed_in": "r²SCAN", "starting_structure": "a calculated one from the Alexandria database"}, "values": {"band_gap_eV": 0.91, "gap_type": "indirect", "valence_top_at": "near k = (0.57, −0.42, 0.46)", "conduction_bottom_at": "Γ", "least_direct_gap_eV": 0.97, "least_direct_gap_at": "near k = (0.11, 0.43, 0.45)"}, "ground_state": {"method": "r²SCAN", "program": "dft", "energy_above_hull_meV_per_atom": 75, "band_gap_eV": 0.0, "magnetic_order": "ferromagnetic"}, "notes_on_the_results": {"notes": ["Both edges belong to the majority spin.", "HSE06 can hold up moments and open a false gap in a compound of a 4d or 5d metal that is really a metal, as many ruthenates and molybdates are.", "The structure was relaxed as a metal's, since r²SCAN leaves it no gap.", "The remaining notes are on the crystal's structure and ground state.", "The crystal's relaxation began in space group P-31c with 18 atoms in the primitive cell, and didn't keep that symmetry.", "The ground state's Fermi level lies about 0.3 eV below a gap of about 0.6 eV, with 2 holes between them for every 18 atoms.", "The ground state leaves out spin–orbit coupling, which is strong on Ru, and can change or remove the moments, and with them the order and any gap."]}, "run_times": {"this_property": ["HSE06 single point with band energies, 4 runs (18 atoms, 96 k-points, spin-polarised): from 2.2 min (bands at 17 k-points) to 2.5 min (bands at 15 k-points) on 32 vCPUs (AMD EPYC), summing to 9.6 min.", "PBEsol+U single point, 6 runs (18 atoms, 12 k-points, spin-polarised): 8 to 15 s each on 4 vCPUs (AMD EPYC), summing to 68 s.", "PBEsol+U search for the lowest filling of the orbitals (18 atoms, 12 k-points, spin-polarised, light settings): 37 s on 4 vCPUs (AMD EPYC).", "Together these used 5.2 vCPU-hours."]}}